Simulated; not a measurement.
{"formula": "La4SnSi3", "space_group": "Cm", "property": "relaxed structure and formation energy", "method": {"name": "r²SCAN", "program": "dft", "known_error": "On alloys and other crystals with few anions or none in our tests, it missed measured formation enthalpies by 0.05 eV per atom and volumes by 1.5% on average. Its competing phases and elements may have used any of our builds. Put on one zero, their energies agreed within 0.13 meV per atom in nine of ten, but about one magnetic run in fifty ended in another state."}, "notes": ["A learned potential took the relaxation's first steps, and DFT finished it. No distortion of lower symmetry was looked for, except any that an order of spins or orbitals brings, so the crystal may be unstable against one.", "The states at the Fermi level are averaged over about 0.1 eV.", "A label such as La1 counts that element's sites, in the structure's order.", "The formation energy is relative to double hcp La, grey Sn and diamond Si.", "Our list of phases has no other structure of this formula, so none was compared.", "r²SCAN puts grey tin, the reference for Sn, about 0.1 eV per atom too far below white tin, the metal (against the real difference in Mehl et al., arXiv:2010.07168). So a metal's formation energy can be about 0.1 eV too high for each Sn atom, as our fit to measured intermetallics also finds, with a wide scatter. That changes its energy above the hull only where elemental Sn is a competing phase."], "structure": {"cell": {"a": 13.804, "b": 4.67, "c": 6.811, "beta": 90.59}, "sites": [["La", "2a", 0, 0, 0], ["La", "2a", 0.1006, 0, 0.5064], ["La", "2a", 0.2676, 0, -0.0014], ["La", "2a", 0.8189, 0, 0.5264], ["Sn", "2a", 0.4484, 0, 0.3161], ["Si", "2a", 0.4553, 0, 0.7134], ["Si", "2a", 0.6361, 0, 0.8225], ["Si", "2a", 0.6461, 0, 0.1888]], "relaxed_in": "r²SCAN", "before_relaxation": {"source": "a calculated one from the Open Quantum Materials Database", "space_group": "Cm", "cell": {"a": 13.722, "b": 4.648, "c": 6.802, "beta": 90.51}, "sites": [["La", "2a", 0, 0, 0], ["La", "2a", 0.1002, 0, 0.5073], ["La", "2a", 0.2671, 0, 0.0002], ["La", "2a", 0.8173, 0, 0.5247], ["Sn", "2a", 0.4483, 0, 0.3156], ["Si", "2a", 0.4533, 0, 0.7149], ["Si", "2a", 0.6369, 0, 0.8222], ["Si", "2a", 0.6466, 0, 0.1916]]}}, "values": {"formation_energy_eV_per_atom": -0.808, "energy_above_hull_meV_per_atom": 29, "cohesive_energy_eV_per_atom": 4.93, "band_gap_eV": 0.0, "states_at_fermi_level_per_eV_per_atom": 0.61, "unenhanced_sommerfeld_coefficient_mJ_per_K2_per_mol_of_atoms": 1.45, "density_g_per_cm3": 5.74, "volume_Å3_per_atom": 27.44, "magnetic_order": "antiferromagnetic", "kind_of_order_is_decided_in_this_method": true, "net_moment_μB_per_formula_unit": 0.0, "formation_energy_with_spin_orbit_eV_per_atom": -0.81, "band_gap_with_spin_orbit_eV": 0.0, "states_at_fermi_level_with_spin_orbit_per_eV_per_atom": 0.61, "dimensions_of_bonding": 3, "is_polar": true, "nearest_neighbours_Å": {"Si–Si": 2.5, "Sn–Si": 2.71, "La–Si": 3.1}, "neighbours": {"La1": "6 Si (2 at 3.10, 2 at 3.24 and 2 at 3.34 Å), 2 Sn at 3.26 Å and 6 La at 3.65 to 4.06 Å", "La2": "6 Si (2 at 3.21, 2 at 3.25 and 2 at 3.39 Å), 2 Sn at 3.39 Å and 5 La at 3.65 to 3.89 Å", "La3": "5 Si (2 at 3.16, 2 at 3.18 and 1 at 3.26 Å), 1 Sn at 3.29 Å and 6 La at 3.69 to 4.05 Å", "La4": "4 Si (3 at 3.25 and 1 at 3.30 Å), 2 Sn at 3.28 Å and 6 La at 3.81 to 4.06 Å", "Sn": "2 Si at 2.71 and 2.87 Å (106° apart) and 7 La at 3.26 to 3.39 Å", "Si1 and Si3": "1 Si at 2.50 to 2.60 Å, 1 Sn at 2.71 to 2.87 Å and 7 La at 3.10 to 3.39 Å", "Si2": "2 Si at 2.50 and 2.60 Å (109° apart) and 7 La at 3.18 to 3.25 Å"}, "lowest_mixture_of_other_formulas": [{"formula": "LaSi", "space_group": "Cmcm", "share_of_atoms": 0.5, "formation_energy_eV_per_atom": -0.809, "structure_is_from": "the Materials Project"}, {"formula": "La5Sn4", "space_group": "Pnma", "share_of_atoms": 0.281, "formation_energy_eV_per_atom": -0.928, "structure_is_from": "the Materials Project"}, {"formula": "La3Si4", "space_group": "Immm", "share_of_atoms": 0.219, "formation_energy_eV_per_atom": -0.783, "structure_is_from": "Alexandria"}], "energy_above_that_mixture_meV_per_atom": 29}, "notes_on_the_results": {"notes": ["The values with spin–orbit coupling rest on a further run, with no atom moved and the spins started along c. All the others leave it out. The coupling's change in the states at the Fermi level is only rough, above all near a band's edge, since its tetrahedra aren't corrected for the bands' curvature.", "The hull is built from a list of measured and predicted phases of these elements, in the same method. Most of those were relaxed by a learned potential and then loosely by DFT, which in a few left the potential's cell as it was. Unlike the crystal, the competing phases and elements weren't searched for opposed orders of spins that no one atom holds, which could lower some of them.", "Each spin is spread over several atoms or lies between them. The spin density's absolute value adds up to 0.94 μB per formula unit, and the moments within atomic spheres, without their signs, to 0.30. The state that counts as parallel spins has a net moment of 0.69 μB per formula unit. DFT often gives a metal weak moments that the real one lacks, so this one's may not be real.", "Another opposed order of its spins, which wasn't relaxed, may lie as low, and would have somewhat different moments and bands."]}, "run_times": {"relaxation_and_ground_state": ["The learned potential PET-MAD, first guess at the structure, which DFT may not use (8 atoms): 13 s on 4 vCPUs (AMD EPYC).", "r²SCAN single point, 2 runs (8 atoms): 14 s (192 k-points, light settings) and 41 s (50 k-points, spin-polarised) on 4 vCPUs (AMD EPYC).", "r²SCAN single point, 9 runs: from 15 s (8 atoms, 432 k-points) to 70 s (16 atoms, 96 k-points, spin-polarised, light settings) on 16 vCPUs (AMD EPYC), summing to 4.8 min.", "r²SCAN relaxation, 2 runs (8 atoms, 192 k-points): 15 s (5 steps) and 50 s (spin-polarised, 6 steps) on 16 vCPUs (AMD EPYC).", "r²SCAN single point, 16 runs (spin-polarised, light settings): from 26 s (8 atoms, 72 k-points) to 8.6 min (16 atoms, 40 k-points) on 4 vCPUs (Intel Xeon), summing to 53 min.", "r²SCAN single point, 5 runs (16 atoms, 216 k-points, spin-polarised): 10 to 14 min each on 4 vCPUs (Intel Xeon), summing to 58 min.", "r²SCAN single point with band energies (16 atoms, 216 k-points, bands at 168 k-points, spin-polarised): 4.7 min on 16 vCPUs (Intel Xeon).", "r²SCAN single point with density of states (16 atoms, 60 k-points, 480-point k-mesh for the density of states, spin-polarised): 9.8 min on 4 vCPUs (Intel Xeon).", "r²SCAN+SOC single point with density of states (16 atoms, 60 k-points, 480-point k-mesh for the density of states): 12 min on 16 vCPUs (Intel Xeon).", "Together these used 14 vCPU-hours."]}}